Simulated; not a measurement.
{"formula": "Mn4GaAl", "space_group": "P-1", "property": "surface energy and work function", "of": {"face": "(1 -1 0)", "terminations": ["GaAl, with 2 Mn at 1.31 Å beneath it as cut", "2 Mn, with 2 Mn at 1.31 Å beneath it as cut"]}, "method": {"name": "r²SCAN on a slab", "program": "dft", "known_error": "In our r²SCAN tests on four faces of Fe and Ni, work functions were 0.25 to 1.0 eV too low, and Fe's mean surface energy matched measurement; other magnets' are untested."}, "notes": ["The slab was started in the crystal's magnetic order, and no other was tried at the face.", "The surface stress is rough: in our test on one face of a metal, it went from 0.8 to 1.9 N/m with the mesh and the thickness.", "The moments are sizes, for each element's outermost atoms, however deep those lie. Each is within a sphere whose radius is about 0.4 of its atom's shortest bond, so a change in that bond at the face changes the value by that alone.", "The slab's two sides differ, so its energy and stress are their means, and any pair of numbers is in the order of the terminations.", "The slab is bare and stoichiometric. A learned potential (PET-OMat) chose its cut and starting positions, from which r²SCAN relaxed it, with its middle held. A reconstruction may have been missed, and no other thickness was tried.", "The remaining notes are on the crystal's structure and ground state.", "r²SCAN can give a metal moments that are too large, or that the real one lacks, and can choose the wrong order.", "r²SCAN's large moments on Mn made several metals' volumes over 5% too large in our tests."], "structure": {"cell": {"a": 4.478, "b": 4.829, "c": 4.834, "alpha": 95.97, "beta": 105.21, "gamma": 117.47}, "sites": [["Mn", "2i", 0.1708, 0.8394, 0.5019], ["Mn", "2i", 0.3268, 0.6617, 0.9913], ["Ga", "1a", 0, 0, 0], ["Al", "1h", 0.5, 0.5, 0.5]], "relaxed_in": "r²SCAN", "starting_structure": "a calculated one from the Alexandria database", "slab": {"atoms": 36, "thickness_A": 11.8, "surface_cell": {"a": 5.53, "b": 7.94, "gamma": 89.9}}}, "values": {"mean_surface_energy_J_per_m2": 1.68, "work_function_eV": [4.37, 3.97], "mean_tensile_surface_stress_averaged_over_directions_N_per_m": 1.6, "outer_atoms_move_out_from_slab_middle_A": [{"Ga": -0.06, "Al": -0.03}, {"Mn": 0.01}], "moment_within_spheres_of_topmost_atoms_μB": [{"Mn": 3.71}, {"Mn": 4.08}], "their_moment_within_spheres_in_the_crystal_μB": [{"Mn": 3.59}, {"Mn": 3.59}]}, "ground_state": {"method": "r²SCAN", "program": "dft", "energy_above_hull_meV_per_atom": 33, "magnetic_order": "antiferromagnetic"}, "notes_on_the_results": {"notes": ["The cut breaks 22.8 Mn–Al (2.66 to 2.83 Å), 22.8 Mn–Ga (2.65 to 2.85 Å) and 9.1 Mn–Mn (2.63 to 2.65 Å) bonds per nm², for the two new faces together.", "The remaining notes are on the crystal's structure and ground state.", "The crystal's relaxation began in space group Cmmm with 6 atoms in the primitive cell, and didn't keep that symmetry."]}, "run_times": {"this_property": ["The learned potential PET-OMat, first guess at the structure, which DFT may not use (12 atoms): 10 s on 4 vCPUs (AMD EPYC).", "The learned potential PET-OMat, screening and relaxations of candidate slabs, 5 runs: from 43 s (at most 96 atoms, 1 face) to 3.5 min (at most 96 atoms, 17 faces) on 16 vCPUs, summing to 7.4 min.", "r²SCAN relaxation in a fixed cell, 4 runs (spin-polarised, cell with vacuum): from 2.0 min (36 atoms, 35 k-points, 6 steps) to 4.4 min (96 atoms, 20 k-points, 7 steps) on 16 vCPUs (AMD EPYC), summing to 12 min.", "r²SCAN single point, 8 runs (spin-polarised): from 42 s (12 atoms, 1,365 k-points) to 3.9 min (96 atoms, 42 k-points, cell with vacuum) on 16 vCPUs (AMD EPYC), summing to 16 min.", "Together these used 9.4 vCPU-hours.", "These runs were for 4 cuts of its faces together."]}}